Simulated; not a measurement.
{"formula": "BaPtGa3", "space_group": "I4mm", "property": "Bader charges", "method": {"name": "r²SCAN, with Bader's analysis of the density", "program": "our DFT code", "known_error": "In our tests on over 100 crystals, our DFT code's and VASP's mean charges of an element differed by 0.01 e in the median, and by about 0.3 e at most, in perchlorates, where our DFT code's match a calculation with all the electrons."}, "notes": ["Sites are numbered by element in the order of the structure's list, and are given only where an element's atoms differ by 0.05 e or more.", "A Bader charge is not an oxidation state: in a salt it's usually smaller, and in an alloy it also counts how the atoms share the space.", "Our own script averages the atoms' charges, and gives any maximum of the density on a bond between two like atoms of a non-metal or metalloid to those atoms.", "Electrons between the atoms, as in an electride, count as an atom's unless the density has a maximum there.", "The values leave out spin–orbit coupling."], "values": {"mean_charges_e": {"Ba": 1.25, "Pt": -1.32, "Ga": 0.02}, "charges_of_unlike_sites_e": {"Ga1": -0.24, "Ga2": 0.15}, "mean_basin_volumes_Å3": {"Ba": 24.9, "Pt": 26.8, "Ga": 19.1}}, "structure": {"cell": {"a": 4.522, "c": 10.679}, "sites": [["Ba", "2a", 0, 0, 0], ["Pt", "2a", 0, 0, 0.365], ["Ga", "2a", 0, 0, 0.606], ["Ga", "4b", 0, 0.5, 0.2512]], "relaxed_in": "r²SCAN", "starting_structure": "a calculated one from the Alexandria database"}, "ground_state": {"method": "r²SCAN", "program": "our DFT code", "energy_above_hull_meV_per_atom": 8, "magnetic_order": "none"}, "run_times": {"this_property": ["Our DFT code, r²SCAN single point with Bader charges (5 atoms, 864 k-points): 22 s on 4 vCPUs (AMD EPYC)."]}}